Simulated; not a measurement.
{"formula": "Ba3GeO5", "space_group": "R3m", "property": "Raman spectrum", "method": {"name": "harmonic modes at Γ, from force constants, Born charges and Raman tensors by perturbation theory in r²SCAN, with Placzek's formula for a powder's areas at 532 nm and 300 K, off resonance", "program": "The DFT code, with our own scripts for the modes, their symmetries and their areas", "known_error": "In our tests on 40 insulators, half of 110 measured Raman lines were met within 1.4%, and nine in ten within 7%; the line of largest area was the one that is measured strongest in 8 of 10 crystals (whose spectra we took from memory), and no efficiency was set against a measured one."}, "notes": ["Strongest means of largest area. Widths aren't calculated, and a narrow line may stand taller.", "A mode whose frequency is imaginary or zero has no Raman strength.", "Only a few kinds of bond are examined in naming a mode's motion, so it may also stretch others.", "Polar modes are given at their transverse frequencies, with only the Raman area that is scattered within about 15 cm⁻¹ of those. Their longitudinal and oblique waves scatter at other frequencies, and are left out of the lines, the total and the shares.", "A negative frequency is an imaginary one.", "Stability away from Γ wasn't calculated.", "The remaining notes are on the crystal's structure and ground state.", "The gap in r²SCAN is typically 20 to 30% too narrow, by our tests."], "caution": "Some of these results are doubtful; see the notes after them.", "structure": {"cell": {"a": 7.975, "c": 28.396}, "sites": [["Ba", "9b", 0.1567, 0.8433, 0], ["Ba", "9b", 0.1659, 0.8341, 0.7772], ["Ba", "9b", 0.1767, 0.8233, 0.5548], ["Ge", "3a", 0, 0, 0.2215], ["Ge", "3a", 0, 0, 0.4404], ["Ge", "3a", 0, 0, 0.6611], ["O", "3a", 0, 0, 0.0562], ["O", "3a", 0, 0, 0.1595], ["O", "3a", 0, 0, 0.3779], ["O", "3a", 0, 0, 0.5987], ["O", "3a", 0, 0, 0.8291], ["O", "3a", 0, 0, 0.9431], ["O", "9b", 0.1204, 0.8796, 0.6822], ["O", "9b", 0.1209, 0.8791, 0.4611], ["O", "9b", 0.2121, 0.7879, 0.9079]], "relaxed_in": "r²SCAN", "starting_structure": "a calculated one from the Alexandria database"}, "values": {"lines_allowed_by_symmetry": 46, "strongest_line_cm-1": 747, "strongest_line_percent_of_area": 13, "strongest_line_efficiency_1e-9_per_cm_per_sr": 34, "total_efficiency_1e-9_per_cm_per_sr": 270, "lines": [{"frequency_cm-1": -18, "symmetry": "E", "area_percent_of_strongest": null, "kinetic_energy_and_motion": "Ba 78%, O 21%"}, {"frequency_cm-1": 50, "symmetry": "E", "area_percent_of_strongest": 16, "kinetic_energy_and_motion": "Ba 83%"}, {"frequency_cm-1": 67, "symmetry": "E", "area_percent_of_strongest": 2, "kinetic_energy_and_motion": "Ba 92%"}, {"frequency_cm-1": 76, "symmetry": "E", "area_percent_of_strongest": 4, "kinetic_energy_and_motion": "Ba 88%"}, {"frequency_cm-1": 85, "symmetry": "E", "area_percent_of_strongest": 5, "kinetic_energy_and_motion": "Ba 88%"}, {"frequency_cm-1": 99, "symmetry": "E", "area_percent_of_strongest": "<1", "kinetic_energy_and_motion": "Ba 72%, Ge 17%"}, {"frequency_cm-1": 100, "symmetry": "A1", "area_percent_of_strongest": 3, "kinetic_energy_and_motion": "Ba 55%, Ge 25%, O 20%"}, {"frequency_cm-1": 107, "symmetry": "E", "area_percent_of_strongest": 2, "kinetic_energy_and_motion": "Ba 72%, Ge 18%"}, {"frequency_cm-1": 109, "symmetry": "A1", "area_percent_of_strongest": 6, "kinetic_energy_and_motion": "Ba 37%, Ge 35%, O 28%; shifts GeO₄ groups"}, {"frequency_cm-1": 110, "symmetry": "E", "area_percent_of_strongest": 10, "kinetic_energy_and_motion": "Ba 92%"}, {"frequency_cm-1": 120, "symmetry": "A1", "area_percent_of_strongest": 40, "kinetic_energy_and_motion": "Ba 47%, Ge 29%, O 24%"}, {"frequency_cm-1": 125, "symmetry": "A1", "area_percent_of_strongest": 11, "kinetic_energy_and_motion": "Ba 74%"}, {"frequency_cm-1": 135, "symmetry": "A1", "area_percent_of_strongest": 6, "kinetic_energy_and_motion": "Ba 59%, Ge 23%, O 17%"}, {"frequency_cm-1": 143, "symmetry": "A1", "area_percent_of_strongest": 11, "kinetic_energy_and_motion": "Ba 66%, Ge 18%, O 15%"}, {"frequency_cm-1": 145, "symmetry": "E", "area_percent_of_strongest": 19, "kinetic_energy_and_motion": "O 70%, Ba 20%; turns GeO₄ groups"}, {"frequency_cm-1": 149, "symmetry": "E", "area_percent_of_strongest": 33, "kinetic_energy_and_motion": "O 44%, Ba 36%, Ge 20%"}, {"frequency_cm-1": 152, "symmetry": "E", "area_percent_of_strongest": 15, "kinetic_energy_and_motion": "O 71%, Ba 22%; turns GeO₄ groups"}, {"frequency_cm-1": 158, "symmetry": "E", "area_percent_of_strongest": 17, "kinetic_energy_and_motion": "O 37%, Ba 32%, Ge 31%; shifts GeO₄ groups"}, {"frequency_cm-1": 160, "symmetry": "A1", "area_percent_of_strongest": 37, "kinetic_energy_and_motion": "Ba 96%"}, {"frequency_cm-1": 164, "symmetry": "E", "area_percent_of_strongest": 29, "kinetic_energy_and_motion": "O 56%, Ba 24%, Ge 20%"}, {"frequency_cm-1": 166, "symmetry": "A1", "area_percent_of_strongest": 7, "kinetic_energy_and_motion": "Ba 81%"}, {"frequency_cm-1": 171, "symmetry": "E", "area_percent_of_strongest": 22, "kinetic_energy_and_motion": "O 69%, Ba 21%; turns GeO₄ groups"}, {"frequency_cm-1": 216, "symmetry": "A1", "area_percent_of_strongest": 6, "kinetic_energy_and_motion": "O 92%"}, {"frequency_cm-1": 222, "symmetry": "E", "area_percent_of_strongest": 5, "kinetic_energy_and_motion": "O 95%"}, {"frequency_cm-1": 267, "symmetry": "E", "area_percent_of_strongest": 5, "kinetic_energy_and_motion": "O 99%"}, {"frequency_cm-1": 276, "symmetry": "E", "area_percent_of_strongest": 6, "kinetic_energy_and_motion": "O 98%"}, {"frequency_cm-1": 304, "symmetry": "E", "area_percent_of_strongest": 7, "kinetic_energy_and_motion": "O 96%; bends GeO₄ groups"}, {"frequency_cm-1": 308, "symmetry": "A1", "area_percent_of_strongest": 3, "kinetic_energy_and_motion": "O 91%"}, {"frequency_cm-1": 313, "symmetry": "E", "area_percent_of_strongest": 25, "kinetic_energy_and_motion": "O 95%; bends GeO₄ groups"}, {"frequency_cm-1": 335, "symmetry": "A1", "area_percent_of_strongest": 1, "kinetic_energy_and_motion": "O 86%"}, {"frequency_cm-1": 348, "symmetry": "E", "area_percent_of_strongest": 17, "kinetic_energy_and_motion": "O 81%, Ge 19%; bends GeO₄ groups"}, {"frequency_cm-1": 348, "symmetry": "A1", "area_percent_of_strongest": 35, "kinetic_energy_and_motion": "O 72%, Ge 28%; bends GeO₄ groups"}, {"frequency_cm-1": 355, "symmetry": "E", "area_percent_of_strongest": 43, "kinetic_energy_and_motion": "O 92%; bends GeO₄ groups"}, {"frequency_cm-1": 380, "symmetry": "E", "area_percent_of_strongest": 10, "kinetic_energy_and_motion": "O 79%, Ge 21%; bends GeO₄ groups"}, {"frequency_cm-1": 382, "symmetry": "E", "area_percent_of_strongest": 25, "kinetic_energy_and_motion": "O 79%, Ge 20%; bends GeO₄ groups"}, {"frequency_cm-1": 387, "symmetry": "A1", "area_percent_of_strongest": "<1", "kinetic_energy_and_motion": "O 83%, Ge 15%; bends GeO₄ groups"}, {"frequency_cm-1": 395, "symmetry": "A1", "area_percent_of_strongest": 2, "kinetic_energy_and_motion": "O 88%; bends GeO₄ groups"}, {"frequency_cm-1": 668, "symmetry": "A1", "area_percent_of_strongest": 7, "kinetic_energy_and_motion": "O 81%, Ge 19%; stretches Ge–O antisymmetrically"}, {"frequency_cm-1": 681, "symmetry": "E", "area_percent_of_strongest": 20, "kinetic_energy_and_motion": "O 82%, Ge 18%; stretches Ge–O antisymmetrically"}, {"frequency_cm-1": 686, "symmetry": "A1", "area_percent_of_strongest": 2, "kinetic_energy_and_motion": "O 81%, Ge 19%; stretches Ge–O antisymmetrically"}, {"frequency_cm-1": 690, "symmetry": "E", "area_percent_of_strongest": 5, "kinetic_energy_and_motion": "O 82%, Ge 18%; stretches Ge–O antisymmetrically"}, {"frequency_cm-1": 698, "symmetry": "E", "area_percent_of_strongest": 10, "kinetic_energy_and_motion": "O 82%, Ge 18%; stretches Ge–O antisymmetrically"}, {"frequency_cm-1": 714, "symmetry": "A1", "area_percent_of_strongest": 9, "kinetic_energy_and_motion": "O 83%, Ge 17%; stretches Ge–O antisymmetrically"}, {"frequency_cm-1": 728, "symmetry": "A1", "area_percent_of_strongest": 85, "kinetic_energy_and_motion": "O 100%; stretches Ge–O symmetrically"}, {"frequency_cm-1": 738, "symmetry": "A1", "area_percent_of_strongest": 68, "kinetic_energy_and_motion": "O 99%; stretches Ge–O symmetrically"}, {"frequency_cm-1": 747, "symmetry": "A1", "area_percent_of_strongest": 100, "kinetic_energy_and_motion": "O 99%; stretches Ge–O symmetrically"}], "optical_modes_by_where_symmetry_allows_them": {"Raman and infrared": "20A1 + 26E", "neither Raman nor infrared": "6A2"}, "mean_electronic_permittivity": 3.4}, "ground_state": {"method": "r²SCAN", "program": "dft", "energy_above_hull_meV_per_atom": 51, "magnetic_order": "none"}, "notes_on_the_results": {"notes": ["The line at 728 cm⁻¹ is 85% as strong as the strongest, so a small error could make them change places.", "In the vibration at 747 cm⁻¹, with the largest move of an atom taken as 0.1 Å, the first-order changes of length include 0.00 to +0.11 Å for Ge–O (1.76 to 1.77 Å long) and −0.05 to 0.00 Å for Ba–O (2.67 to 2.78 Å long, and changing most at 2.70).", "For the three strongest lines, the sites with at least 15% of the kinetic energy are: O9 (59%) and O2 (39%) in the A1 line at 747 cm⁻¹; O8 (86%) in the A1 line at 728 cm⁻¹; O7 (89%) in the A1 line at 738 cm⁻¹. An element's sites are numbered in the structure's order.", "The lowest frequency is too near zero to tell whether the crystal would distort, since for such a vibration a real one under 20 cm⁻¹ can't be told from an imaginary one.", "An imaginary mode, A2 at 20i cm⁻¹, isn't Raman-active, and so isn't among the lines.", "The remaining notes are on the crystal's structure and ground state.", "The crystal lies 51 meV per atom above another structure of this formula, one from the Materials Project in space group P4/ncc."]}, "run_times": {"this_property": ["r²SCAN DFPT Γ-point phonons, permittivity and Born charges with their ground state (27 atoms, 25 k-points, further k-points of its own for the field's response): 1.9 min on 16 vCPUs (AMD EPYC).", "r²SCAN DFPT Raman tensors and χ⁽²⁾ with their ground state (27 atoms, 2×2×2 k-mesh, 4×4×4 k-mesh for the density and further k-points of its own for the field's response): 4.2 min on 16 vCPUs (AMD EPYC).", "Together these used 98 vCPU-minutes."]}}